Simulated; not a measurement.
{"formula": "La6Co3Zn", "space_group": "P2_1/m", "property": "relaxed structure and formation energy", "method": {"name": "r²SCAN", "program": "dft", "known_error": "On magnetic metals in our tests, it missed measured formation enthalpies by 0.08 eV per atom and volumes by 2% on average. Its competing phases and elements may have used any of our builds. Put on one zero, their energies agreed within 0.13 meV per atom in nine of ten, but about one magnetic run in fifty ended in another state."}, "notes": ["The hull is built from a list of measured and predicted phases of these elements, in the same method. Most of those were relaxed by a learned potential and then loosely by DFT, which in a few left the potential's cell as it was.", "In our tests the cohesive energies of 22 transition metals missed by 0.4 eV per atom on average, and a compound carries its elements' errors in proportion.", "The states at the Fermi level are averaged over about 0.1 eV.", "A label such as La1 counts that element's sites, in the structure's order.", "The formation energy is relative to double hcp La, ferromagnetic fcc Co (lower in r²SCAN than its usual form) and hcp Zn.", "Our list of phases has no other structure of this formula, so none was compared.", "r²SCAN puts the magnetic metals Cr, Fe and Co too low in energy beside many of their compounds, so one that has been made can seem unstable, most of all where that element is among its competing phases. In our tests, the formation energies of CoSb, Co₂P, Zr₂Co, HfCo₂, FeGe, FeSi and Cr₃Si lay about 0.1 to 0.2 eV per atom above measured ones, but those of Pt's alloys with Cr or Fe (CrPt₃, FePt, FePt₃ and Fe₃Pt) lay about as far below.", "r²SCAN can give a metal moments that are too large, or that the real one lacks, and can choose the wrong order."], "caution": "Some of these results are doubtful; see the notes after them.", "structure": {"cell": {"a": 10.6, "b": 3.88, "c": 14.296, "beta": 108.36}, "sites": [["La", "2e", 0.041, 0.25, 0.1138], ["La", "2e", 0.234, 0.25, 0.8302], ["La", "2e", 0.3082, 0.25, 0.5893], ["La", "2e", 0.3402, 0.25, 0.3251], ["La", "2e", 0.6379, 0.25, 0.9242], ["La", "2e", 0.9647, 0.25, 0.6066], ["Co", "2e", 0.1641, 0.25, 0.9802], ["Co", "2e", 0.5544, 0.25, 0.5179], ["Co", "2e", 0.846, 0.25, 0.3552], ["Zn", "2e", 0.5776, 0.25, 0.2264]], "relaxed_in": "r²SCAN", "before_relaxation": {"source": "a calculated one from the Alexandria database", "space_group": "P2_1/m", "cell": {"a": 10.679, "b": 3.874, "c": 14.215, "beta": 109.36}, "sites": [["La", "2e", 0.0253, 0.25, 0.1163], ["La", "2e", 0.2425, 0.25, 0.8215], ["La", "2e", 0.3124, 0.25, 0.5854], ["La", "2e", 0.3433, 0.25, 0.3359], ["La", "2e", 0.6526, 0.25, 0.9246], ["La", "2e", 0.9564, 0.25, 0.6034], ["Co", "2e", 0.1633, 0.25, 0.9839], ["Co", "2e", 0.5729, 0.25, 0.5235], ["Co", "2e", 0.8479, 0.25, 0.3497], ["Zn", "2e", 0.5641, 0.25, 0.2284]]}}, "values": {"formation_energy_eV_per_atom": -0.003, "energy_above_hull_meV_per_atom": 115, "cohesive_energy_eV_per_atom": 3.93, "band_gap_eV": 0.0, "states_at_fermi_level_per_eV_per_atom": 0.74, "unenhanced_sommerfeld_coefficient_mJ_per_K2_per_mol_of_atoms": 1.75, "density_g_per_cm3": 6.4, "volume_Å3_per_atom": 27.91, "magnetic_order": "ferrimagnetic", "kind_of_order_is_decided_in_this_method": false, "net_moment_μB_per_formula_unit": 0.94, "dimensions_of_bonding": 3, "is_polar": false, "nearest_neighbours_Å": {"Co–Co": 2.23, "La–Co": 2.48, "Co–Zn": 2.86}, "neighbours": {"La1": "3 Co (1 at 2.63 and 2 at 2.91 Å) and 7 La at 3.63 to 3.88 Å", "La2": "3 Co (1 at 2.48 and 2 at 3.18 Å), 2 Zn at 3.07 Å and 8 La at 3.55 to 3.88 Å", "La3": "5 Co (2 at 2.81, 1 at 3.09 and 2 at 3.10 Å), 2 Zn at 3.19 Å and 9 La at 3.73 to 4.04 Å", "La4": "3 Co (2 at 2.91 and 1 at 2.97 Å), 1 Zn at 3.25 Å and 10 La at 3.63 to 4.14 Å", "La5": "2 Co at 2.87 Å (85° apart), 2 Zn at 3.24 Å and 4 La (2 at 3.86 and 2 at 3.88 Å)", "La6": "3 Co (2 at 2.72 and 1 at 3.41 Å, the nearest two 91° apart) and 8 La at 3.55 to 3.88 Å", "Co1": "6 La at 2.48 to 2.91 Å [octahedron, uneven bonds, angles 82 to 96°]", "Co2": "2 Co at 2.23 Å (121° apart) and 6 La at 2.91 to 3.10 Å", "Co3": "7 La (4 at 2.72 to 2.81 and 3 at 3.18 to 3.41 Å) and 1 Zn at 2.86 Å", "Zn": "1 Co at 2.86 Å and 7 La at 3.07 to 3.25 Å"}, "shortest_distances_of_other_pairs_Å": {"Zn–Zn": 3.88}, "lowest_mixture_of_other_formulas": [{"formula": "LaCo", "space_group": "P6_3/mmc", "share_of_atoms": 0.533, "formation_energy_eV_per_atom": -0.07, "structure_is_from": "our own calculations"}, {"formula": "La2Zn", "space_group": "I4/mmm", "share_of_atoms": 0.3, "formation_energy_eV_per_atom": -0.242, "structure_is_by_analogy": true}, {"formula": "La4Co", "space_group": "I4_1/amd", "share_of_atoms": 0.167, "formation_energy_eV_per_atom": -0.05, "structure_is_from": "Alexandria"}], "energy_above_that_mixture_meV_per_atom": 115}, "notes_on_the_results": {"notes": ["DFT reaches this structure both by itself and after a learned potential has taken the relaxation's first steps. No distortion of lower symmetry was looked for, except any that an order of spins or orbitals brings, so the crystal may be unstable against one.", "The magnetic order is undecided, since the lowest states are too close to rank with confidence."]}, "run_times": {"relaxation_and_ground_state": ["The learned potential PET-OMat, first guess at the structure, which DFT may not use (20 atoms): 8 s on 4 vCPUs (Intel Xeon).", "r²SCAN single point, 5 runs (spin-polarised): from 2.4 min to 13 min (both of those: 40 atoms, 42 k-points, light settings) on 16 vCPUs, summing to 27 min.", "r²SCAN relaxation, 3 runs (20 atoms, spin-polarised): from 48 s (30 k-points, 9 steps) to 3.8 min (72 k-points, 9 steps) on 16 vCPUs, summing to 6.7 min.", "r²SCAN single point, with its SCF unconverged (20 atoms, 18 k-points, spin-polarised): 3.8 min on 4 vCPUs (AMD EPYC).", "r²SCAN single point, 27 runs: from 9 s (20 atoms, 84 k-points, light settings) to 8.7 min (40 atoms, 90 k-points, spin-polarised) on 16 vCPUs, summing to 52 min.", "r²SCAN single point with band energies (20 atoms, 180 k-points, bands at 138 k-points, spin-polarised): 6.5 min on 16 vCPUs (Intel Xeon).", "Together these used 25 vCPU-hours."]}}